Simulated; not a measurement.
{"formula": "CsCeMnO3", "space_group": "Cmcm", "property": "magnetic ordering temperature, exchange couplings and magnons", "method": {"name": "r²SCAN+U (U = 1 eV on Ce and 1.7 eV on Mn) fit to collinear orders' energies, with a classical Monte Carlo", "program": "The DFT code and UppASD 6.0.2", "known_error": "On oxides and fluorides with a U it was mostly too low, and came within a quarter of the measured ordering temperature for 7 of 9 in our first test but only 1 of 11 in a second, where it gave 0.1 to 2 times the measured one, and it was far too high for a ferromagnetic iodide."}, "notes": ["These values belong to the calculated collinear order, which may well not be the real one, and another order would have others.", "The couplings are from the energies of collinear orders, with the relaxed crystal held. 14 runs were made, in cells of up to 24 atoms. The k-meshes have 20 to 48 points.", "The Curie–Weiss temperature is much rougher than an ordering temperature, and can have the wrong sign where couplings compete.", "With a U the couplings and magnons may still be too strong. Classical spins order too low, which can hide that in the temperature.", "The remaining notes are on the crystal's structure and ground state.", "In our tests on oxides, the gap in r²SCAN with a U missed measured ones by 0.5 eV on average, and was about as often too wide as too narrow.", "r²SCAN+U can choose the wrong magnetic order, or give one to a crystal that really has none."], "caution": "Some of these results are doubtful; see the notes after them.", "structure": {"cell": {"a": 3.739, "b": 13.308, "c": 9.816}, "sites": [["Cs", "4c", 0, 0.2718, 0.25], ["Ce", "4a", 0, 0, 0], ["Mn", "4c", 0, 0.5462, 0.25], ["O", "4c", 0, 0.969, 0.25], ["O", "8f", 0, 0.397, 0.5637]], "relaxed_in": "r²SCAN+U (U = 1 eV on Ce and 1.7 eV on Mn)", "starting_structure": "a calculated one from the Open Quantum Materials Database"}, "values": {"neel_temperature_K": null}, "ground_state": {"method": "r²SCAN+U", "program": "dft", "energy_above_hull_meV_per_atom": 66, "magnetic_order": "antiferromagnetic"}, "notes_on_the_results": {"notes": ["Because of the f moments of Ce, none of the figures below is given as a value.", "They are fitted to E = −Σ J e·e over pairs of unit vectors, so a positive J favours parallel spins. There are 8 couplings, out to 6.5 Å, which take in those of longer bonds. Of the couplings, 3 are too small to tell from none, and taken as none. The fit has no separate term for one bond within that reach, at 6.15 Å, so its coupling is either missing or taken in by others. The model lacks a coupling between spins two steps apart along a row of neighbours, at 7.5 Å, which no order in a merely doubled cell can show. The fit misses the energies by 0.09 meV per spin, where those energies span 27 meV per spin. The spins are Ce 1.0 and Mn 5.0 μB, by the orders' net moments. Spin–orbit coupling is left out, and the functional describes the f moments of Ce badly, so what follows may be far from the truth.", "The chief couplings in meV, each with the first atom's number of such neighbours and how their spins lie: Ce–Mn −2.6 (4 at 3.15 Å, half opposed); Ce–Ce −0.38 (2 at 3.74 Å, opposed); Mn–Mn −17.7 (2 at 3.74 Å, opposed), −3.2 (2 at 5.06 Å, opposed), −0.25 (4 at 6.29 Å, parallel).", "All of one atom's couplings add up to: Ce +0.75, Mn +40.9 meV. In such a sum each counts as positive where it favours this order. In the model, parallel spins lie 26 meV per spin above this order, with the structure held.", "Cooled in UppASD, the model ends in a spiral or canted state, 0.13 meV per spin below this order. That gain is 1.2% of the cooled state's energy. In that state the Ce–Mn pairs at 3.15 Å that are parallel in this order have a mean cosine of −0.09, and the Ce–Mn pairs at 3.15 Å that are opposed in this order have a mean cosine of −0.08. The gain is under twice what the fit misses its own energies by, so it doesn't show which state is really lower.", "In a classical Monte Carlo (UppASD) the cooled state orders at 47 K, against 158 K in mean field. That state isn't the collinear order that was calculated. In one direction its order has next to no stiffness, since its layers or chains are hardly coupled or since couplings cancel, and a lone layer or chain of such spins never quite orders. So the Monte Carlo's figure is only an estimate: the temperature at which the order spreads across the finite sample that was simulated, or across one of its layers. Whether and where the real crystal orders would depend on its anisotropy and on quantum fluctuations, which are left out. The Curie–Weiss temperature is −175 K for these classical spins.", "With the same couplings, quantum spins that all had one S would have mean-field and Curie–Weiss temperatures (S + 1)/S times as large as these classical ones. But the model's moments differ in size, and if the real spins do too, no such factor holds."]}, "run_times": {"this_property": ["r²SCAN+U single point, 12 runs (spin-polarised): from 2.1 min (12 atoms, 48 k-points) to 5.3 min (24 atoms, 20 k-points) on 4 vCPUs (Intel Xeon), summing to 46 min.", "r²SCAN+U single point, 2 runs (24 atoms, 20 k-points, spin-polarised): 46 to 77 s each on 16 vCPUs (Intel Xeon).", "UppASD, classical Heisenberg Monte Carlo temperature scan with the model's ground state (8 spins and 36 couplings per cell, supercells of some thousands of spins): 47 s on 16 vCPUs (AMD EPYC).", "Together these used 3.8 vCPU-hours."]}}